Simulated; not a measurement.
{"formula": "La3Zn2Ga3", "space_group": "Cmcm", "property": "electric field gradients and quadrupole couplings", "method": {"name": "r²SCAN", "program": "dft", "known_error": "In our tests on 74 crystals, 83 quadrupole couplings of various elements lay typically 10% from the measured ones, and within 25% four times in five, though small ones can be far off."}, "notes": ["The gradients are for atoms at rest. Vzz is the tensor's principal value of largest size. A coupling is the size of eQVzz/h, for the isotope's tabulated quadrupole moment Q (Stone, IAEA, INDC(NDS)-0833, 2021). A site's number counts its element's sites in the structure's order."], "caution": "Some of these results are doubtful; see the notes after them.", "values": {"sites": {"La1": {"Vzz_1e21_V_per_m2": -5.26, "asymmetry": 0.79, "isotope": "139La", "quadrupole_coupling_size_MHz": 26.2, "highest_NQR_line_MHz": 5.24}, "La2": {"Vzz_1e21_V_per_m2": 9.76, "asymmetry": 0.28, "isotope": "139La", "quadrupole_coupling_size_MHz": 48.6, "highest_NQR_line_MHz": 10.3}, "Zn": {"Vzz_1e21_V_per_m2": 2.54, "asymmetry": 0.12, "isotope": "67Zn", "quadrupole_coupling_size_MHz": 7.5, "highest_NQR_line_MHz": 2.24}, "Ga1": {"Vzz_1e21_V_per_m2": -2.98, "asymmetry": 0.8, "Vzz_axis": "along a", "isotope": "69Ga", "quadrupole_coupling_size_MHz": 12.3, "highest_NQR_line_MHz": 6.78}, "Ga2": {"Vzz_1e21_V_per_m2": 2.54, "asymmetry": 0.77, "Vzz_axis": "at 41° to its shortest bond (to Ga)", "isotope": "69Ga", "quadrupole_coupling_size_MHz": 10.5, "highest_NQR_line_MHz": 5.75}}}, "structure": {"cell": {"a": 4.639, "b": 10.796, "c": 15.224}, "sites": [["La", "4c", 0, 0.1128, 0.25], ["La", "8f", 0, 0.3905, 0.1051], ["Zn", "8f", 0, 0.3055, 0.5982], ["Ga", "4c", 0, 0.816, 0.25], ["Ga", "8f", 0, 0.1096, 0.0367]], "relaxed_in": "r²SCAN", "starting_structure": "a guess, made by putting other elements into a known structure and scaling its cell"}, "ground_state": {"method": "r²SCAN", "program": "dft", "energy_above_hull_meV_per_atom": 17, "magnetic_order": "none"}, "notes_on_the_results": {"notes": ["By Löwdin's projections, Ga1's p orbital along the axis of Vzz holds 0.90 electrons, and the two across it 0.92 each on average; Ga2's p orbital along the axis of Vzz holds 0.82 electrons, and the two across it 0.92 each on average. These counts move charge from anions to cations, so they compare only between sites with like neighbours, and to about 0.03 electron. In our tests an imbalance of under 0.2 electron followed the gradient poorly.", "At La1, La2 and Zn, a coarser mesh of k-points may change the gradient by up to a quarter, or by 0.04 × 10²¹ V/m² where it is small."]}, "run_times": {"this_property": ["r²SCAN single point with electric field gradients, 2 runs (16 atoms): 22 s (480 k-points) and 25 s (288 k-points) on 16 vCPUs.", "r²SCAN single point (16 atoms, 288 k-points): 46 s on 16 vCPUs (Intel Xeon).", "Together these used 25 vCPU-minutes."]}}